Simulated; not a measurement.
{"formula": "Sc2AgGa2", "space_group": "C2/m", "property": "orbital make-up of the electronic states", "method": {"name": "r²SCAN, with Löwdin's projections of the states", "program": "our DFT code", "known_error": "In our tests on 61 crystals, our DFT code and VASP agreed within 0.05 eV on a centre and 1 point on a share nine times in ten, but another choice of orbitals often changes a share by 10 to 60% of itself, and typically moves a centre by 0.1 eV, or by 0.3 for an early metal's d and 0.7 for a metal's p."}, "notes": ["Our DFT code projects the states on free atoms' orbitals, made orthogonal by Löwdin's method, and our own script averages over energy, so counts and shares are approximate.", "A shell's centre is the mean energy of the middle 80% of its filled states, over all its element's atoms, and its marks are the means around their 10% and 90% points. Its count includes its share of the bonds, so a formally empty shell has one too.", "Energies are from the Fermi level, and states are counted down to −12 eV, or −17 for Sc 3d, Ga 4s and Ga 4p. A shell may have gaps between its marks, so its centre is a mean and needn't be a level. Weight in a distant band can pull a mark far out, and the centre too.", "Densities of states are of both spins, and are converged to about 5%, except beside narrow peaks and in dips. Those at the Fermi level are averaged over about 0.1 eV, so beside a steep edge they take in its tail.", "The rest of the states lies in shells that aren't named, such as most elements' outer s, or in no orbital, as between the atoms. Most metals' empty p shells aren't projected on, so their neighbours' counts and shares take in part of that weight.", "The d shell of Sc is wide enough to take in part of the neighbours' states, so its weight in the filled states and at the Fermi level can be too high."], "caution": "The crystal's structure or ground state is in some doubt; see the notes after the results.", "structure": {"cell": {"a": 10.349, "b": 4.244, "c": 9.777, "beta": 116.68}, "sites": [["Sc", "4i", 0.0062, 0, 0.3273], ["Sc", "4i", 0.1745, 0, 0.0985], ["Ag", "4i", 0.2806, 0, 0.6478], ["Ga", "4i", 0.368, 0, 0.4204], ["Ga", "4i", 0.4647, 0, 0.1125]], "relaxed_in": "r²SCAN", "starting_structure": "a calculated one from the Alexandria database"}, "values": {"filled_shells": {"Sc 3d": {"electrons_per_atom": 1.7, "centre_eV": -1.55, "lower_mark_eV": -5.5, "upper_mark_eV": -0.2}, "Ag 4d": {"electrons_per_atom": 9.7, "centre_eV": -5.5, "lower_mark_eV": -6.3, "upper_mark_eV": -4.5}, "Ga 4s": {"electrons_per_atom": 1.2, "centre_eV": -6.57, "lower_mark_eV": -8.7, "upper_mark_eV": -2.6}, "Ga 4p": {"electrons_per_atom": 2.7, "centre_eV": -2.37, "lower_mark_eV": -6.2, "upper_mark_eV": -0.5}}, "states_at_the_fermi_level_per_eV_per_atom": 0.51, "mean_states_per_eV_per_atom_in_ranges_from_the_fermi_level": {"−1.5 to 0 eV": 0.64, "−0.3 to 0 eV": 0.53, "0 to 0.3 eV": 0.55, "0 to 1.5 eV": 0.63}, "shares_at_the_fermi_level_percent": {"Sc 3d": 66, "Ga 4p": 24, "Ag 4d": 2, "Ga 4s": 1, "the rest": 7}, "states_at_the_fermi_level_per_eV_per_atom_of_its_element": {"Sc 3d": 0.84, "Ag 4d": 0.063, "Ga 4s": 0.014, "Ga 4p": 0.3}}, "ground_state": {"method": "r²SCAN", "program": "our DFT code", "energy_above_hull_meV_per_atom": 30, "magnetic_order": "none"}, "notes_on_the_results": {"notes": ["Within 1.5 eV of the Fermi level the density of states, per eV and atom and averaged over about 0.1 eV, is highest (0.88) at +0.35 eV. Within 1.5 eV of the Fermi level it is lowest (0.49) at +0.70 eV.", "The remaining notes are on the crystal's structure and ground state.", "The crystal lies 30 meV per atom above another structure of this formula, one from OQMD in space group P4/mbm."]}, "run_times": {"this_property": ["Our DFT code, r²SCAN single point with density of states (10 atoms, 9×9×9 k-mesh, 17×17×17 k-mesh for the density of states): 2.0 min on 16 vCPUs (Intel Xeon)."]}}